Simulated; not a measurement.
{"formula": "TiCo5Ga4", "space_group": "P4/mmm", "property": "magnetic ground state among collinear orders", "method": {"name": "r²SCAN", "program": "dft", "known_error": "On metals of V to Ni other than oxides and halides in our tests, it told rightly whether a magnet has a net moment or is an antiferromagnet in 82 of 96, made strong magnets' net moments 14% too large on average, and gave moments to 13 of 22 that have no magnetic order. Its competing phases and elements may have used any of our builds. Put on one zero, their energies agreed within 0.13 meV per atom in nine of ten, but about one magnetic run in fifty ended in another state."}, "notes": ["The moments are spins alone, and a site's is that within a sphere whose radius is about 0.4 of its atom's shortest bond.", "A label such as Co1 counts that element's sites, in the structure's order.", "r²SCAN puts the magnetic metals Cr, Fe and Co too low in energy beside many of their compounds, so one that has been made can seem unstable, most of all where that element is among its competing phases.", "Plain r²SCAN's moments in the antiferromagnetic metals that we tested were about right where the measured ones are large, but 1 to 2 μB too high where those are about 2 μB or less. Plain r²SCAN also gives moments, small or large, to many metals that have no magnetic order."], "caution": "Some of these results are doubtful; see the notes after them.", "values": {"magnetic_order": "antiferromagnetic", "kind_of_order_is_decided_in_this_method": true, "net_moment_μB_per_formula_unit": 0.0, "site_moments_μB": {"Co1": [0.82, -0.82], "Co2": [0.99, -0.99], "Co3": [0.86, -0.86]}, "list_of_orders": [{"order": "the ground state's order (spins opposed in all of the Co1–Co3 pairs at 2.80 Å, all of the Co2–Co3 pairs at 2.85 Å, none of the Co1–Co1 pairs at 2.90 Å and 1/5 of the Co2–Co2 pairs at 2.90 Å)", "energy_meV_per_magnetic_atom": -18.8}, {"order": "spins opposed in none of the Co1–Co3 pairs at 2.80 Å, none of the Co2–Co3 pairs at 2.85 Å, half of the Co1–Co1 pairs at 2.90 Å and 2/5 of the Co2–Co2 pairs at 2.90 Å", "energy_meV_per_magnetic_atom": -14.9}, {"order": "spins opposed in all of the Co1–Co3 pairs at 2.80 Å, none of the Co2–Co3 pairs at 2.85 Å, half of the Co1–Co1 pairs at 2.90 Å and 2/5 of the Co2–Co2 pairs at 2.90 Å", "energy_meV_per_magnetic_atom": -14.3}, {"order": "parallel spins (0.4 to 0.9 μB on Co)", "energy_meV_per_magnetic_atom": 0}]}, "structure": {"cell": {"a": 2.934, "c": 13.939}, "sites": [["Ti", "1a", 0, 0, 0], ["Co", "1d", 0.5, 0.5, 0.5], ["Co", "2h", 0.5, 0.5, 0.1009], ["Co", "2h", 0.5, 0.5, 0.3016], ["Ga", "2g", 0, 0, 0.2034], ["Ga", "2g", 0, 0, 0.4011]], "relaxed_in": "r²SCAN", "starting_structure": "a calculated one from the Alexandria database"}, "ground_state": {"method": "r²SCAN", "program": "dft", "energy_above_hull_meV_per_atom": 61}, "notes_on_the_results": {"notes": ["By their coarse meshes of k-points, the list's energies can be several meV off.", "Spins are opposed in all of the Co1–Co3 pairs at 2.77 Å and in all of the Co2–Co3 pairs at 2.80 Å. The spins form alternating (001) layers, 2.8 Å apart.", "This is the lowest state found from 31 collinear starts. The list's distances and energies, per Co, are from rougher runs with fewer k-points, on the structure relaxed from parallel spins. With the two compared states relaxed and with the full k-points, this state lies 30 meV per Co below parallel spins. The list leaves out further states, from −13.8 up."]}}